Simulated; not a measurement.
{"material": "amorphous LaAlO₃", "defect": "interstitial Ag", "method": "These results are calculated by density functional theory, in the hybrid HSE06 unless a key names another functional. The film is modelled by 6 periodic cells, with no surface, which were chosen from 8 for a low energy and a wide gap. First the learned potential PET-MAD-S 1.6 quenched them from the melt at about 60 K/ps, with springs to keep hot anions from pairing. r²SCAN then aged each by keeping whichever of over 100 local disturbances lowered it, and r²SCAN+rVV10 relaxed it to zero stress. Plain r²SCAN then relaxed its atoms once more. Each site is a random hollow of a cell. The film only relaxes about the defect, and isn't melted or annealed with it, so an impurity that was there during growth may be bonded otherwise. The search can move the defect by a bond or more, and to another place at each charge. Our plane-wave PAW DFT code relaxed each charge at fixed volume and spin, first in r²SCAN (500 eV) from distorted starts and from the neighbouring charges' structures, and then in HSE06 (450 eV) from the best of those, and at some sites also from the bond that two holes make in the cell with nothing added, at the k-point (¼, ¼, ¼), with Γ too for the band edges. Spin–orbit coupling and zero-point motion are left out. Charged cells have Kumagai and Oba's correction, and vertical levels that of Gake et al., both in our own code, with the film's dielectric constants from perturbation theory in r²SCAN, at Γ in one to three of its cells. A carrier that is trapped away from the defect gets a point charge of its own, even in a neutral cell. Where such a neutral has one pair and no spin, the defect's point charge is shifted by the dipole of the ions' moves. With a distant carrier the correction is rough, and can be off by more than the error stated below.", "known_error": "In our tests, mostly on vacancies, H and main-group guests in oxides and nitrides, a site's thermodynamic level in HSE06 moved by 0.05 eV in VASP at the same structures (root mean square), by 0.2 in a cell four times as large, and by 0.2 with 60% more starts, which moved a mean of six sites by 0.1. Most hardly moved, and a few by 1 eV or more. Those starts moved HSE06's vertical levels by 0.4 eV, and formation energies in both HSE06 and r²SCAN by 0.2, apart from two sites in Si₃N₄. Where we compared them, HSE06's gaps of such cells lay from about 1.5 eV under measured ones (SiO₂ and AlN) to about 1 over (Nb₂O₅), so whether a level near an edge is in a real film's gap isn't settled.", "check_against_measurements": "In HSE06, eleven vertical levels in amorphous oxides were 0.9 eV from measured absorption, photoemission and detrapping energies (root mean square), which misses our bar of 0.6, though an absorption also has the attraction that these leave out. The error in a change was 1.2 eV, against 2.1 for predicting none. HSE06's thermodynamic levels in two silicate glasses failed against redox potentials in melts: under 80% of pairs were in order, and changes were worse than predicting none. A melt compensates each charge and these cells don't, and the errors follow the defect's charge, by about 1 eV for each unit.", "definitions": "A level is the Fermi level at which two relaxed charges are equal in energy, whatever barrier lies between them. A vertical level keeps the atoms of its first charge, and has no attraction between electron and hole. Each method's edges are its own highest filled and lowest empty levels of the same cell with nothing added. They can be tail states, and they and the film's own traps can lie on the miscoordinated atoms that a fast quench leaves. U is the level at which a charge gains an electron less that at which it loses one. It is given only at sites where every carrier is on or beside the defect, and the spin on the Ag changes in both steps with no bond between anions made or broken, so its mean needn't be the difference of the mean levels. A carrier counts as spread if under about half of it lies in a sphere of 15 atoms' volume. So small a cell can't hold a shallow, hydrogen-like state. A state with no unpaired electron is spin-restricted. Each method has its own state of each charge, which is the lowest that it found before any correction, except that one with a spread carrier has to be 0.7 eV lower to count, and one with a carrier trapped elsewhere 0.5 eV. Charges that weren't tried can be lower, as the film itself can trap further carriers. A bond is any contact within 0.45 Å of the covalent radii's sum that no third atom bridges at over 80°. But two cations, or two anions, that have two N or O neighbours in common count as bonded only if they share a filled orbital near the gap. Formation energies have the Fermi level at the method's own valence edge, and exchange atoms with fcc Ag. They leave out what the glass itself gained, where undoing the defect shows a gain. If the Ag held all the change, its formal valence would be the charge. An atom's spin or share is that in its Voronoi cell. Where a state lists contacts between the film's cations, two that have an N or O neighbour in common appear only if they share a filled orbital near the gap. A real bond can be missing from that list.", "charges_tried": ["+3", "+2", "+1", "0", "−1"], "site": "6 of 6", "place_angstrom": [4.83, 0.98, 3.11], "the_host_cells_atoms_by_number_of_bonds_in_r2scan": {"Al": {"4": 16, "5": 5}, "La": {"6": 9, "7": 7, "8": 5}, "O": {"3": 21, "4": 41, "5": 1}}, "structure_before_relaxing_made_from_the_r2scan_host": {"lattice_angstrom": [[11.279, -0.109, -0.594], [-0.114, 11.239, 0.121], [-0.589, 0.108, 11.997]], "positions_angstrom": {"Al1": [9.94, 8.57, 10.46], "Al2": [1.31, 3.86, 5.98], "Al3": [10.45, 3.43, 3.3], "Al4": [5.85, 9.24, 1.19], "Al5": [0.14, 8.69, 5.21], "Al6": [9.59, 3.07, 6.33], "Al7": [3.1, 6.09, 8.29], "Al8": [7.46, 5.96, 12.18], "Al9": [9.51, 1.26, 1.74], "Al10": [6.97, 2.63, 9.95], "Al11": [7.73, 1.95, 4.01], "Al12": [1.02, 6.56, 10.64], "Al13": [4.09, 8.03, -1.28], "Al14": [3.2, 5.83, 5.51], "Al15": [5.57, 4.39, 4.13], "Al16": [6.9, 6.48, 2.33], "Al17": [8.65, 10.23, 0.07], "Al18": [3.39, 0.26, 1.31], "Al19": [0.38, 6.06, 7.49], "Al20": [2.9, 1.43, 7.67], "Al21": [5.07, 5.32, 10.15], "La22": [3.29, 6.24, 1.86], "La23": [3.0, 9.24, 7.44], "La24": [2.47, 3.36, 10.62], "La25": [6.49, 8.39, 9.4], "La26": [5.67, 3.47, 7.23], "La27": [9.36, 8.52, 7.25], "La28": [5.06, 0.09, 10.19], "La29": [9.08, 5.77, 5.07], "La30": [-0.38, 6.76, 2.0], "La31": [3.41, 9.26, 3.7], "La32": [6.19, -0.03, 6.46], "La33": [8.96, 0.56, 8.91], "La34": [5.91, 2.95, 1.12], "La35": [8.55, 9.72, 3.63], "La36": [10.47, 3.39, 11.4], "La37": [0.28, 0.66, 5.88], "La38": [0.44, 10.24, 2.09], "La39": [1.14, 11.13, 10.22], "La40": [2.35, 2.95, 2.93], "La41": [5.87, 7.34, 5.69], "La42": [8.49, 5.42, 9.06], "O43": [10.05, 6.24, 7.57], "O44": [7.8, 10.11, 7.71], "O45": [4.28, 4.52, 11.52], "O46": [10.02, 9.05, 0.05], "O47": [1.57, 4.68, 1.62], "O48": [5.45, 8.87, -0.49], "O49": [0.56, 2.77, 4.67], "O50": [4.42, 1.54, 6.82], "O51": [6.34, 4.17, 9.41], "O52": [10.55, 2.68, 1.72], "O53": [10.29, 0.15, 2.89], "O54": [5.69, 7.78, 2.22], "O55": [6.78, 5.72, 3.92], "O56": [6.08, 1.93, 11.24], "O57": [4.24, 6.98, 9.54], "O58": [7.68, 0.33, 4.65], "O59": [6.68, 1.51, 8.58], "O60": [2.32, 4.55, 4.65], "O61": [10.34, 9.75, 5.46], "O62": [2.46, 0.36, 2.83], "O63": [4.8, 9.48, 5.58], "O64": [2.11, 10.65, 0.44], "O65": [2.74, 9.44, 9.84], "O66": [7.03, 6.85, 7.61], "O67": [8.15, 7.94, 5.11], "O68": [3.2, 1.43, 9.42], "O69": [1.76, 11.21, 7.68], "O70": [3.74, 1.91, 0.81], "O71": [6.9, 5.05, 1.28], "O72": [7.93, 1.84, 2.27], "O73": [5.0, 10.03, 8.38], "O74": [-0.17, 7.5, 11.46], "O75": [1.76, 8.05, 2.31], "O76": [3.71, 7.02, 6.89], "O77": [9.73, 0.44, 0.22], "O78": [6.35, 2.88, 4.53], "O79": [10.95, 4.28, 6.1], "O80": [9.6, 5.23, -0.3], "O81": [10.29, 5.15, 3.21], "O82": [9.19, 2.9, 4.52], "O83": [7.48, 9.91, 1.35], "O84": [4.47, 4.18, 2.79], "O85": [6.51, 6.32, 10.75], "O86": [10.36, 9.87, 9.31], "O87": [1.48, 6.78, 8.87], "O88": [7.29, 10.44, 10.52], "O89": [0.49, 1.96, 10.84], "O90": [10.61, 8.47, 3.05], "O91": [1.66, 9.57, 5.23], "O92": [8.7, 2.83, 9.94], "O93": [10.01, 1.5, 6.92], "O94": [2.48, 7.03, 11.57], "O95": [4.65, 10.42, 1.75], "O96": [8.7, 7.77, 9.56], "O97": [3.88, 4.6, 8.82], "O98": [0.07, 7.25, 6.17], "O99": [4.83, 4.97, 5.63], "O100": [0.63, 4.86, 10.64], "O101": [8.22, 4.0, 6.88], "O102": [8.39, 7.03, 1.53], "O103": [3.68, 6.97, 4.21], "O104": [1.99, 5.31, 6.94], "O105": [1.78, 2.51, 6.96], "Ag106": [4.83, 0.98, 3.11]}}, "gap_in_hse06_ev": 5.2, "gap_in_r2scan_ev": 4.15, "levels": [{"charges": "+3/+2", "above_valence_edge_in_hse06_ev": 1.24, "below_conduction_edge_in_hse06_ev": 3.96, "above_valence_edge_in_r2scan_ev": 0.32, "notes_on_hse06": ["Here a carrier lies mainly on the film's atoms beyond the defect's first neighbours at charge +3 and +2, in a trap that the film has anyway or that the defect made."]}, {"charges": "+2/+1", "above_valence_edge_in_hse06_ev": 0.77, "below_conduction_edge_in_hse06_ev": 4.43, "above_valence_edge_in_r2scan_ev": 0.04, "notes_on_hse06": ["Here a carrier lies mainly on the film's atoms beyond the defect's first neighbours at charge +2, in a trap that the film has anyway or that the defect made."]}, {"charges": "+1/0", "above_valence_edge_in_hse06_ev": 3.76, "below_conduction_edge_in_hse06_ev": 1.44, "above_valence_edge_in_r2scan_ev": 3.0}, {"charges": "0/−1", "above_valence_edge_in_hse06_ev": 3.51, "below_conduction_edge_in_hse06_ev": 1.69, "above_valence_edge_in_r2scan_ev": 2.76}, {"charges": "+3/+1", "above_valence_edge_in_hse06_ev": 1.0, "below_conduction_edge_in_hse06_ev": 4.2, "above_valence_edge_in_r2scan_ev": 0.18, "notes_on_hse06": ["Here a carrier lies mainly on the film's atoms beyond the defect's first neighbours at charge +3, in a trap that the film has anyway or that the defect made."]}, {"charges": "+1/−1", "above_valence_edge_in_hse06_ev": 3.64, "below_conduction_edge_in_hse06_ev": 1.56, "above_valence_edge_in_r2scan_ev": 2.88}], "vertical_levels": [{"from_charge": "+1", "to_charge": "0", "above_valence_edge_in_hse06_ev": 5.2, "below_conduction_edge_in_hse06_ev": 0.0, "notes_on_hse06": ["Here it lies within the conduction band."]}, {"from_charge": "0", "to_charge": "+1", "above_valence_edge_in_hse06_ev": 2.22, "below_conduction_edge_in_hse06_ev": 2.98}, {"from_charge": "0", "to_charge": "−1", "above_valence_edge_in_hse06_ev": 4.57, "below_conduction_edge_in_hse06_ev": 0.63}, {"from_charge": "−1", "to_charge": "0", "above_valence_edge_in_hse06_ev": 2.43, "below_conduction_edge_in_hse06_ev": 2.77}], "u_by_charge_in_hse06_ev": {"0": -0.25}, "states_in_hse06": [{"charge": "+3", "unpaired_electrons": 0, "carriers": "some trapped elsewhere in the film", "lowest_of_the_charges_tried_at_fermi_levels": "below 1.00 eV", "formation_energy_in_r2scan_ev": -1.1, "correction_included_in_hse06_ev": 1.46, "bonds_of_the_added_Ag": "O at 2.09, O at 2.11, La at 3.65 Å", "new_bonds_between_anions": ["O75–O103 at 1.46 Å"], "trapped_pairs": [{"what": "two holes, in a new bond", "mainly_on": [{"atom": "O75", "from_the_added_atom_angstrom": 5.5, "bonds": "O at 1.46, La at 2.39, La at 2.49 Å"}, {"atom": "O103", "from_the_added_atom_angstrom": 5.5, "bonds": "O at 1.46, Al at 1.89, La at 2.45, La at 3.08 Å"}]}], "other_minima": [{"uncorrected_energy_over_this_in_hse06_ev": 0.89, "unpaired_electrons": 2}], "unpaired_electrons_tried_in_either_method": [0, 2], "starts": {"HSE06": 3, "r²SCAN": 18}, "largest_force_ev_per_angstrom": 0.019, "relaxed_positions_of_atoms_that_moved_over_0.15_angstrom": {"Al5": [0.29, 8.67, 5.15], "La22": [3.84, 5.87, 1.38], "La31": [3.58, 9.22, 3.69], "La37": [0.14, 0.72, 5.99], "La38": [0.27, 10.51, 2.08], "O47": [1.95, 4.44, 1.23], "O50": [4.3, 1.4, 6.74], "O62": [2.71, 0.45, 2.97], "O64": [2.09, 10.58, 0.68], "O70": [3.89, 1.76, 0.65], "O71": [6.72, 5.15, 1.27], "O75": [2.5, 7.2, 3.01], "O78": [6.32, 2.83, 4.69], "O84": [4.55, 3.99, 2.79], "O90": [10.95, 8.54, 2.87], "O91": [1.85, 9.45, 5.22], "O103": [3.49, 6.79, 3.99], "Ag106": [3.58, 0.97, 4.82]}}, {"charge": "+2", "unpaired_electrons": 1, "carriers": "some trapped elsewhere in the film", "formation_energy_in_r2scan_ev": -0.79, "correction_included_in_hse06_ev": 0.85, "bonds_of_the_added_Ag": "O at 2.10, O at 2.10, La at 3.65 Å", "atoms_with_most_spin": [{"atom": "O75", "spin": 0.93, "from_the_added_atom_angstrom": 5.2, "bonds": "La at 2.61, La at 2.65, La at 2.67, La at 2.67 Å"}], "unpaired_electrons_tried_in_either_method": [1], "starts": {"HSE06": 3, "r²SCAN": 15}, "largest_force_ev_per_angstrom": 0.011, "relaxed_positions_of_atoms_that_moved_over_0.15_angstrom": {"La22": [3.54, 6.11, 1.68], "La31": [3.57, 9.17, 3.71], "La37": [0.13, 0.74, 5.99], "La40": [2.21, 3.09, 2.88], "O47": [1.59, 4.86, 1.64], "O50": [4.31, 1.42, 6.71], "O62": [2.65, 0.43, 2.99], "O64": [2.07, 10.7, 0.61], "O75": [1.81, 8.1, 2.11], "O90": [10.78, 8.46, 2.99], "O91": [1.8, 9.42, 5.19], "O103": [3.57, 6.9, 4.09], "Ag106": [3.57, 0.97, 4.8]}}, {"charge": "+1", "unpaired_electrons": 0, "carriers": "on or beside the defect", "lowest_of_the_charges_tried_at_fermi_levels": "above 1.00 eV and below 3.64 eV", "formation_energy_in_r2scan_ev": -0.75, "correction_included_in_hse06_ev": 0.34, "bonds_of_the_added_Ag": "O at 2.10, O at 2.10, La at 3.63 Å", "unpaired_electrons_tried_in_either_method": [0, 2], "starts": {"HSE06": 1, "r²SCAN": 12}, "largest_force_ev_per_angstrom": 0.036, "relaxed_positions_of_atoms_that_moved_over_0.15_angstrom": {"La40": [2.23, 3.11, 2.86], "O47": [1.48, 4.87, 1.66], "O50": [4.33, 1.43, 6.71], "O62": [2.65, 0.45, 3.0], "O64": [2.07, 10.75, 0.6], "Ag106": [3.6, 0.99, 4.79]}}, {"charge": "0", "unpaired_electrons": 1, "carriers": "on or beside the defect", "formation_energy_in_r2scan_ev": 2.26, "bonds_of_the_added_Ag": "O at 2.36, O at 2.55, La at 3.12, La at 3.51 Å", "atoms_with_most_spin": [{"atom": "Ag106", "spin": 0.5}], "unpaired_electrons_tried_in_either_method": [1], "starts": {"HSE06": 1, "r²SCAN": 19}, "largest_force_ev_per_angstrom": 0.015, "relaxed_positions_of_atoms_that_moved_over_0.15_angstrom": {"O47": [1.47, 4.84, 1.68], "Ag106": [4.36, 1.38, 4.48]}}, {"charge": "−1", "unpaired_electrons": 0, "carriers": "on or beside the defect", "lowest_of_the_charges_tried_at_fermi_levels": "above 3.64 eV", "formation_energy_in_r2scan_ev": 5.01, "correction_included_in_hse06_ev": -0.13, "bonds_of_the_added_Ag": "La at 3.18, La at 3.19, La at 3.29, La at 3.40 Å", "unpaired_electrons_tried_in_either_method": [0], "starts": {"HSE06": 1, "r²SCAN": 19}, "largest_force_ev_per_angstrom": 0.018, "relaxed_positions_of_atoms_that_moved_over_0.15_angstrom": {"O50": [4.49, 1.58, 6.96], "O54": [5.62, 7.67, 2.08], "O58": [7.78, 0.4, 4.8], "O62": [2.22, 0.36, 2.67], "O78": [6.53, 3.09, 4.69], "O95": [4.48, 10.25, 1.62], "Ag106": [4.84, 1.06, 3.82]}}]}